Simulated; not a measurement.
{"formula": "Ti2CoRh2CuAl2", "space_group": "P-4m2", "property": "relaxed structure and formation energy", "method": {"name": "r²SCAN", "program": "dft", "known_error": "On magnetic metals in our tests, it missed measured formation enthalpies by 0.08 eV per atom and volumes by 2% on average. Its competing phases and elements may have used any of our builds. Put on one zero, their energies agreed within 0.13 meV per atom in nine of ten, but about one magnetic run in fifty ended in another state."}, "notes": ["A learned potential took the relaxation's first steps, and DFT finished it. No distortion of lower symmetry was looked for, except any that an order of spins or orbitals brings, so the crystal may be unstable against one.", "The hull is built from a list of measured and predicted phases of these elements, in the same method. Most of those were relaxed by a learned potential and then loosely by DFT, which in a few left the potential's cell as it was.", "In our tests the cohesive energies of 22 transition metals missed by 0.4 eV per atom on average, and a compound carries its elements' errors in proportion.", "The states at the Fermi level are averaged over about 0.1 eV.", "A label such as Rh1 counts that element's sites, in the structure's order.", "Our list of phases has no other structure of this formula, so none was compared.", "r²SCAN puts the magnetic metals Cr, Fe and Co too low in energy beside many of their compounds, so one that has been made can seem unstable, most of all where that element is among its competing phases. In our tests, the formation energies of CoSb, Co₂P, Zr₂Co, HfCo₂, FeGe, FeSi and Cr₃Si lay about 0.1 to 0.2 eV per atom above measured ones, but those of Pt's alloys with Cr or Fe (CrPt₃, FePt, FePt₃ and Fe₃Pt) lay about as far below.", "r²SCAN can give a metal moments that are too large, or that the real one lacks, and can choose the wrong order."], "values": {"formation_energy_eV_per_atom": -0.758, "energy_above_hull_meV_per_atom": 16, "cohesive_energy_eV_per_atom": 5.26, "band_gap_eV": 0.0, "states_at_fermi_level_per_eV_per_atom": 0.52, "unenhanced_sommerfeld_coefficient_mJ_per_K2_per_mol_of_atoms": 1.23, "density_g_per_cm3": 7.3, "volume_Å3_per_atom": 13.58, "magnetic_order": "antiferromagnetic", "kind_of_order_is_decided_in_this_method": true, "net_moment_μB_per_formula_unit": 0.0, "dimensions_of_bonding": 3, "is_polar": false, "nearest_neighbours_Å": {"Ti–Co": 2.59, "Ti–Rh": 2.59, "Co–Al": 2.6, "Rh–Al": 2.6, "Cu–Al": 2.61}, "neighbours": {"Ti": "2 Co at 2.59 Å, 4 Rh (2 at 2.59 and 2 at 2.62 Å), 2 Cu at 2.62 Å and 6 Al (1 at 2.98, 4 at 3.00 and 1 at 3.05 Å)", "Co": "4 Ti at 2.59 Å, 4 Al at 2.60 Å and 6 Rh (4 at 3.00 and 2 at 3.01 Å)", "Rh1": "4 Ti at 2.59 Å, 4 Al at 2.60 Å, 4 Co at 3.00 Å and 2 Cu at 3.01 Å", "Rh2": "4 Al at 2.61 Å, 4 Ti at 2.62 Å, 4 Cu at 3.00 Å and 2 Co at 3.01 Å", "Cu": "4 Al at 2.61 Å, 4 Ti at 2.62 Å and 6 Rh (4 at 3.00 and 2 at 3.01 Å)", "Al": "2 Co at 2.60 Å, 4 Rh (2 at 2.60 and 2 at 2.61 Å), 2 Cu at 2.61 Å and 6 Ti (1 at 2.98, 4 at 3.00 and 1 at 3.05 Å)"}, "lowest_mixture_of_other_formulas": [{"formula": "Rh2TiAl", "space_group": "I4/mmm", "share_of_atoms": 0.5, "formation_energy_eV_per_atom": -1.077, "structure_is_from": "OQMD"}, {"formula": "Co2TiAl", "space_group": "Fm-3m", "share_of_atoms": 0.25, "formation_energy_eV_per_atom": -0.604, "structure_is_from": "the Materials Project"}, {"formula": "Cu2TiAl", "space_group": "Fm-3m", "share_of_atoms": 0.25, "formation_energy_eV_per_atom": -0.337, "structure_is_from": "the Materials Project"}], "energy_above_that_mixture_meV_per_atom": 16}, "structure": {"cell": {"a": 4.245, "c": 6.03}, "sites": [["Ti", "2g", 0, 0.5, 0.2447], ["Co", "1a", 0, 0, 0], ["Rh", "1b", 0.5, 0.5, 0], ["Rh", "1d", 0, 0, 0.5], ["Cu", "1c", 0.5, 0.5, 0.5], ["Al", "2g", 0, 0.5, 0.7512]], "relaxed_in": "r²SCAN", "before_relaxation": {"source": "a calculated one from the Open Quantum Materials Database", "space_group": "P-4m2", "cell": {"a": 4.265, "c": 6.04}, "sites": [["Ti", "2g", 0, 0.5, 0.2456], ["Co", "1a", 0, 0, 0], ["Rh", "1b", 0.5, 0.5, 0], ["Rh", "1d", 0, 0, 0.5], ["Cu", "1c", 0.5, 0.5, 0.5], ["Al", "2g", 0, 0.5, 0.7508]]}}, "notes_on_the_results": {"notes": ["The formation energy is relative to ω-Ti (lower in r²SCAN than its usual form), ferromagnetic fcc Co (lower in r²SCAN than its usual form), fcc Rh, fcc Cu and fcc Al."]}, "run_times": {"relaxation_and_ground_state": ["The learned potential PET-OMat, first guess at the structure, which DFT may not use (8 atoms): 9 s on 4 vCPUs (AMD EPYC).", "r²SCAN single point, 9 runs: from 17 s (8 atoms, 294 k-points, light settings) to 64 s (16 atoms, 144 k-points, spin-polarised, light settings) on 4 vCPUs, summing to 5.1 min.", "r²SCAN single point, 3 runs (16 atoms, spin-polarised): from 13 s (144 k-points, light settings) to 24 s (384 k-points) on 16 vCPUs (AMD EPYC), summing to 52 s.", "r²SCAN relaxation (8 atoms, 360 k-points, spin-polarised, 5 steps): 15 s on 16 vCPUs (AMD EPYC).", "r²SCAN single point with band energies (16 atoms, 384 k-points, bands at 123 k-points, spin-polarised): 50 s on 16 vCPUs (AMD EPYC).", "Together these used 52 vCPU-minutes."]}}